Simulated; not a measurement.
{"formula": "Hf5PdSn3", "space_group": "P6_3/mcm", "property": "orbital make-up of the electronic states", "method": {"name": "r²SCAN, with Löwdin's projections of the states", "program": "our DFT code", "known_error": "In our tests on 61 crystals, our DFT code and VASP agreed within 0.05 eV on a centre and 1 point on a share nine times in ten, but another choice of orbitals often changes a share by 10 to 60% of itself, and typically moves a centre by 0.1 eV, or by 0.3 for an early metal's d and 0.7 for a metal's p."}, "notes": ["Our DFT code projects the states on free atoms' orbitals, made orthogonal by Löwdin's method, and our own script averages over energy, so counts and shares are approximate.", "A shell's centre is the mean energy of the middle 80% of its filled states, over all its element's atoms, and its marks are the means around their 10% and 90% points. Its count includes its share of the bonds, so a formally empty shell has one too.", "Energies are from the Fermi level, and states are counted down to −12 eV, or −17 for Hf 5d, Sn 5s and Sn 5p. A shell may have gaps between its marks, so its centre is a mean and needn't be a level. Weight in a distant band can pull a mark far out, and the centre too.", "Densities of states are of both spins, and are converged to about 5%, except beside narrow peaks and in dips. Those at the Fermi level are averaged over about 0.1 eV, so beside a steep edge they take in its tail.", "The rest of the states lies in shells that aren't named, such as most elements' outer s, or in no orbital, as between the atoms. Most metals' empty p shells aren't projected on, so their neighbours' counts and shares take in part of that weight.", "These states are calculated without spin–orbit coupling, which would split Hf 5d and Sn 5p."], "values": {"filled_shells": {"Hf 5d": {"electrons_per_atom": 3.1, "centre_eV": -2.05, "lower_mark_eV": -5.8, "upper_mark_eV": -0.3}, "Pd 4d": {"electrons_per_atom": 9.2, "centre_eV": -3.87, "lower_mark_eV": -4.9, "upper_mark_eV": -2.0}, "Sn 5s": {"electrons_per_atom": 1.3, "centre_eV": -8.07, "lower_mark_eV": -9.5, "upper_mark_eV": -4.4}, "Sn 5p": {"electrons_per_atom": 3.0, "centre_eV": -3.0, "lower_mark_eV": -5.6, "upper_mark_eV": -1.1}}, "states_at_the_fermi_level_per_eV_per_atom": 0.63, "mean_states_per_eV_per_atom_in_ranges_from_the_fermi_level": {"−1.5 to 0 eV": 0.75, "−0.3 to 0 eV": 0.58, "0 to 0.3 eV": 0.73, "0 to 1.5 eV": 0.54}, "shares_at_the_fermi_level_percent": {"Hf 5d": 82, "Sn 5p": 6, "Pd 4d": 3, "Sn 5s": 1, "the rest": 8}, "states_at_the_fermi_level_per_eV_per_atom_of_its_element": {"Hf 5d": 0.93, "Pd 4d": 0.19, "Sn 5s": 0.015, "Sn 5p": 0.11}}, "structure": {"cell": {"a": 8.623, "c": 5.808}, "sites": [["Hf", "4d", "1/3", "2/3", 0], ["Hf", "6g", 0.272, 0, 0.25], ["Pd", "2b", 0, 0, 0], ["Sn", "6g", 0.6143, 0, 0.25]], "relaxed_in": "r²SCAN", "starting_structure": "a calculated one from the Open Quantum Materials Database"}, "ground_state": {"method": "r²SCAN", "program": "our DFT code", "energy_above_hull_meV_per_atom": 42, "magnetic_order": "none"}, "notes_on_the_results": {"notes": ["Within 1.5 eV of the Fermi level the density of states, per eV and atom and averaged over about 0.1 eV, is highest (0.93) at −0.65 eV. Within 1.5 eV of the Fermi level it is lowest (0.33) at +0.75 eV."]}, "run_times": {"this_property": ["Our DFT code, r²SCAN single point with density of states (18 atoms, 150 k-points, 972-point k-mesh for the density of states): 1.7 min on 16 vCPUs (Intel Xeon)."]}}